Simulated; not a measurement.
{"material": "amorphous Zr₀.₆Mg₀.₄O₁.₃₇N₀.₁₅ on InGaAs₂", "family": "amorphous insulators on silicon, germanium and other cubic channels", "design": {"channel": "InGaAs2", "host": "Zr", "guest": "Mg", "share": 0.4, "nitrogen": 0.1}, "what": "one periodic stack of amorphous Zr₀.₆Mg₀.₄O₁.₃₇N₀.₁₅ and InGaAs₂(001), with two interfaces", "formula": "Ga24In24Mg24Zr36As40N10O93", "method": "A stack is periodic, with two abrupt interfaces on InGaAs₂(001), and has no native oxide, interlayer, hydrogen or fixed charge. Both of the channel's faces end in Ga and In. The insulator has just enough extra anions to take the electrons of the faces' cut bonds. The channel is an unstrained, ordered cell of eight atoms, and not a random alloy. The insulator was melted and quenched between the faces by the learned potential PET-MAD, with every mass set to 25 u, under restraints that keep the channel whole, its back bonds free of anions, the anions apart and the film unpolarised. Then r²SCAN relaxed it for up to about eight steps at one k-point, with the channel's inner planes held, and lined up the two sides by the potentials at their atoms. The insulator's edges are medians over 6 cells of the glass alone, which PET-MAD quenched and r²SCAN relaxed. They are from PBE0 with 1/ε∞ of exact exchange, in one snapshot of PET-MAD's zero-point and 300 K vibrations. The channel's edges are HSE06's at r²SCAN's lattice, with the valence edge raised as spin–orbit coupling raises r²SCAN's. The code is our DFT code, but for the channel's lattice and spin–orbit shift and the glass's ε∞, which are VASP's.", "check_against_measurements": {"summary": "This method failed its check, against internal photoemission from one group on 12 channels and photoemission from seven groups on silicon. Between channels, a change in the insulator's conduction edge over the channel's valence edge was 0.68 eV off (root mean square), where 0.5 was allowed and predicting no change gives 0.70. A change of insulator was 0.69 eV off for electrons, against 0.64, and 0.87 for holes, against 0.92. Without silica, both were about twice as far off as predicting no change. Against internal photoemission, the conduction edges of insulators other than silica lay 0.5 eV too low on silicon, on average, and 0.5 eV too high on germanium. Barriers for holes were 0.7 eV too high on average, and Al₂O₃'s and HfO₂'s on silicon 0.9 to 2.3 eV too high. Nine of the alloy channels weren't compared, SiGe among them. The channel's gap, which the barrier for electrons subtracts, is unchecked, as are the density, the permittivity and the bonds.", "properties": {}}, "caveats": ["The potential feels no long-range field, and it sets where the ions near the interface end up, and so the interface's dipole. Melting eight pairs again in r²SCAN moved their mean barriers by up to 0.7 eV, and the standard errors leave that out.", "A stack has a gap if r²SCAN gives it over 0.3 eV at its one k-point. The others are averaged in, and the mean is unsound if they are the majority.", "By our own rule, a cell is partly crystallised if its cations' strongest Bragg peak is over half a perfect crystal's. Glassy ones have 0.15 to 0.4 of it, and some lie between.", "The hybrid's gaps of these glasses can miss those of real films by about 2 eV either way. Silica's is 9.9 eV against a measured 8.9 (Afanas'ev and Stesmans, 2000)."], "this_stack": {"electron_barrier_ev": 2.653, "hole_barrier_ev": 1.964, "r2scan_gap_at_one_k_point_ev": 1.416}, "mean_of_all_stacks": {"electron_barrier_ev": 2.414, "hole_barrier_ev": 2.2, "percent_with_a_gap": 100.0}, "partly_crystallised": false, "strongest_bragg_peak_of_the_cations": 0.209, "mean_atom_of_the_channel_faces": {"bonds_to_insulator_anions": 1.938, "bonds_to_insulator_cations": 0.188, "bonds_along_the_face": 0.0, "share_with_under_four_bonds": 0.125}, "largest_force_left_ev_angstrom": 0.095, "quench_ps": 14.1, "structure_from_learned_potential": {"lattice_angstrom": [[11.782, 0.0, 0.0], [0.0, 11.782, 0.0], [0.0, 0.0, 32.346]], "sites_fractional": [["Ga", 0.0198, 0.015, 0.4578], ["In", 0.2629, 0.2507, 0.457], ["Ga", 0.0203, 0.5371, 0.4547], ["In", 0.246, 0.7282, 0.4591], ["Ga", 0.5125, 0.0215, 0.4585], ["In", 0.7251, 0.2334, 0.4621], ["Ga", 0.4888, 0.488, 0.4441], ["In", 0.7402, 0.7288, 0.4603], ["As", 0.1227, 0.3822, 0.4143], ["As", 0.3952, 0.1301, 0.4087], ["As", 0.1187, 0.8695, 0.4127], ["As", 0.3803, 0.6265, 0.4062], ["As", 0.6149, 0.3623, 0.4072], ["As", 0.8833, 0.1289, 0.4161], ["As", 0.6087, 0.8668, 0.4162], ["As", 0.88, 0.6235, 0.4091], ["Ga", 0.0006, 0.252, 0.3674], ["In", 0.251, 0.9995, 0.3666], ["Ga", 0.0, 0.7498, 0.3652], ["In", 0.2465, 0.496, 0.3625], ["Ga", 0.5004, 0.2489, 0.3611], ["In", 0.7491, 0.9964, 0.3685], ["Ga", 0.5015, 0.7543, 0.3639], ["In", 0.7492, 0.4953, 0.3638], ["As", 0.1151, 0.125, 0.3187], ["As", 0.385, 0.375, 0.3187], ["As", 0.1151, 0.625, 0.3187], ["As", 0.385, 0.875, 0.3187], ["As", 0.6151, 0.125, 0.3187], ["As", 0.885, 0.375, 0.3187], ["As", 0.6151, 0.625, 0.3187], ["As", 0.885, 0.875, 0.3187], ["Ga", 0.0, 0.0, 0.2732], ["In", 0.25, 0.25, 0.2732], ["Ga", 0.0, 0.5, 0.2732], ["In", 0.25, 0.75, 0.2732], ["Ga", 0.5, 0.0, 0.2732], ["In", 0.75, 0.25, 0.2732], ["Ga", 0.5, 0.5, 0.2732], ["In", 0.75, 0.75, 0.2732], ["As", 0.1151, 0.375, 0.2276], ["As", 0.385, 0.125, 0.2276], ["As", 0.1151, 0.875, 0.2276], ["As", 0.385, 0.625, 0.2276], ["As", 0.6151, 0.375, 0.2276], ["As", 0.885, 0.125, 0.2276], ["As", 0.6151, 0.875, 0.2276], ["As", 0.885, 0.625, 0.2276], ["Ga", 0.0, 0.25, 0.1821], ["In", 0.25, 0.0, 0.1821], ["Ga", 0.0, 0.75, 0.1821], ["In", 0.25, 0.5, 0.1821], ["Ga", 0.5, 0.25, 0.1821], ["In", 0.75, 0.0, 0.1821], ["Ga", 0.5, 0.75, 0.1821], ["In", 0.75, 0.5, 0.1821], ["As", 0.1151, 0.125, 0.1366], ["As", 0.385, 0.375, 0.1366], ["As", 0.1151, 0.625, 0.1366], ["As", 0.385, 0.875, 0.1366], ["As", 0.6151, 0.125, 0.1366], ["As", 0.885, 0.375, 0.1366], ["As", 0.6151, 0.625, 0.1366], ["As", 0.885, 0.875, 0.1366], ["Ga", 0.9983, 0.0038, 0.0886], ["In", 0.2483, 0.2523, 0.09], ["Ga", 0.9915, 0.5058, 0.0929], ["In", 0.2418, 0.7636, 0.0906], ["Ga", 0.4957, 0.0018, 0.0904], ["In", 0.7537, 0.2503, 0.0884], ["Ga", 0.4983, 0.5007, 0.0915], ["In", 0.7426, 0.7593, 0.0923], ["As", 0.1041, 0.3818, 0.0483], ["As", 0.3792, 0.1211, 0.0434], ["As", 0.1192, 0.8896, 0.0379], ["As", 0.3722, 0.6281, 0.0474], ["As", 0.6204, 0.3878, 0.0446], ["As", 0.8899, 0.1261, 0.0411], ["As", 0.6149, 0.8835, 0.0418], ["As", 0.8784, 0.6368, 0.0483], ["Ga", 0.0186, 0.2527, 0.9957], ["In", 0.2337, 0.037, 0.9861], ["Ga", 0.996, 0.7539, 0.0008], ["In", 0.1921, 0.5452, 0.0059], ["Ga", 0.5065, 0.2493, 0.0052], ["In", 0.7336, 0.0246, 0.9931], ["Ga", 0.5248, 0.7188, 0.0092], ["In", 0.7371, 0.538, 0.9971], ["O", 0.6512, 0.4099, 0.7483], ["Zr", 0.2921, 0.8413, 0.7155], ["O", 0.1826, 0.1301, 0.6679], ["O", 0.1101, 0.8714, 0.7325], ["Mg", 0.9723, 0.5216, 0.7222], ["Mg", 0.2541, 0.0914, 0.785], ["O", 0.941, 0.8111, 0.9509], ["O", 0.3088, 0.6891, 0.6752], ["Mg", 0.1102, 0.1166, 0.908], ["Zr", 0.204, 0.0576, 0.521], ["O", 0.5923, 0.7831, 0.6195], ["O", 0.3232, 0.7457, 0.8644], ["O", 0.0815, 0.3428, 0.8097], ["O", 0.6805, 0.7186, 0.7785], ["Zr", 0.8706, 0.3874, 0.5385], ["O", 0.6367, 0.0881, 0.4843], ["O", 0.6248, 0.246, 0.813], ["Zr", 0.4789, 0.6707, 0.6499], ["N", 0.4468, 0.3106, 0.9542], ["O", 0.8013, 0.0375, 0.5795], ["O", 0.5701, 0.7726, 0.8697], ["O", 0.159, 0.0988, 0.4612], ["Zr", 0.0098, 0.3786, 0.642], ["Mg", 0.5165, 0.6033, 0.8553], ["Zr", 0.2152, 0.7446, 0.62], ["O", 0.1398, 0.7015, 0.9051], ["Zr", 0.5934, 0.2018, 0.688], ["O", 0.3557, 0.7233, 0.5122], ["Zr", 0.1027, 0.3121, 0.7456], ["O", 0.4611, 0.8455, 0.6814], ["O", 0.8321, 0.0602, 0.9398], ["Mg", 0.6726, 0.0112, 0.5397], ["O", 0.4203, 0.5484, 0.8979], ["Zr", 0.6782, 0.3938, 0.8568], ["Zr", 0.2717, 0.3128, 0.9416], ["O", 0.7058, 0.8634, 0.9327], ["Zr", 0.5649, 0.5552, 0.763], ["O", 0.5892, 0.5339, 0.6512], ["O", 0.5523, 0.5867, 0.5699], ["O", 0.5434, 0.4501, 0.8219], ["O", 0.4744, 0.0755, 0.6732], ["O", 0.4291, 0.3329, 0.5772], ["O", 0.0771, 0.7061, 0.5719], ["Zr", 0.5639, 0.9478, 0.6451], ["O", 0.2565, 0.2078, 0.89], ["Zr", 0.9878, 0.8105, 0.523], ["O", 0.9942, 0.4612, 0.5028], ["O", 0.0977, 0.6556, 0.4874], ["O", 0.8496, 0.7498, 0.8749], ["O", 0.6572, 0.3155, 0.6457], ["O", 0.529, 0.9879, 0.8333], ["O", 0.1796, 0.4076, 0.8985], ["O", 0.6251, 0.1599, 0.984], ["Zr", 0.3296, 0.1568, 0.6978], ["O", 0.9239, 0.859, 0.7816], ["O", 0.2878, 0.4912, 0.9567], ["Mg", 0.7766, 0.0178, 0.7155], ["O", 0.4418, 0.8582, 0.7623], ["O", 0.7025, 0.2772, 0.9005], ["Zr", 0.4933, 0.4029, 0.6305], ["Mg", 0.6342, 0.4801, 0.5265], ["O", 0.4161, 0.0032, 0.5064], ["O", 0.0871, 0.1247, 0.7811], ["O", 0.9365, 0.0171, 0.7032], ["N", 0.2046, 0.8848, 0.6545], ["O", 0.9133, 0.243, 0.6241], ["O", 0.7164, 0.6293, 0.513], ["Zr", 0.2504, 0.3084, 0.574], ["Mg", 0.0089, 0.9956, 0.7573], ["O", 0.7454, 0.3839, 0.4951], ["O", 0.6139, 0.1747, 0.5621], ["Mg", 0.9941, 0.1325, 0.6653], ["O", 0.9367, 0.7953, 0.6488], ["O", 0.3271, 0.1553, 0.6028], ["O", 0.8134, 0.4021, 0.823], ["O", 0.9797, 0.5196, 0.8765], ["Mg", 0.9646, 0.0978, 0.5637], ["Mg", 0.9677, 0.4752, 0.8147], ["N", 0.0316, 0.9794, 0.5163], ["N", 0.4745, 0.4871, 0.4989], ["O", 0.6813, 0.0933, 0.6471], ["Zr", 0.3726, 0.0851, 0.8716], ["O", 0.7272, 0.177, 0.727], ["Zr", 0.4319, 0.8357, 0.8254], ["Mg", 0.0375, 0.8974, 0.678], ["Zr", 0.4697, 0.3092, 0.7848], ["Zr", 0.4151, 0.8645, 0.55], ["O", 0.4927, 0.1962, 0.7416], ["O", 0.4625, 0.659, 0.8019], ["O", 0.0971, 0.8013, 0.832], ["O", 0.5457, 0.6622, 0.7139], ["O", 0.9877, 0.6066, 0.7742], ["O", 0.7827, 0.6202, 0.606], ["N", 0.7648, 0.9621, 0.8528], ["Mg", 0.3192, 0.5817, 0.7832], ["O", 0.1746, 0.3698, 0.6272], ["N", 0.152, 0.1939, 0.968], ["O", 0.2584, 0.5074, 0.8315], ["Zr", 0.7805, 0.3052, 0.7676], ["Mg", 0.2316, 0.5204, 0.6689], ["Zr", 0.5899, 0.8207, 0.7354], ["O", 0.2448, 0.4756, 0.5497], ["O", 0.9051, 0.5066, 0.6649], ["Zr", 0.9709, 0.6517, 0.9138], ["Zr", 0.9487, 0.6529, 0.617], ["O", 0.1283, 0.1577, 0.5669], ["O", 0.3753, 0.7299, 0.5941], ["O", 0.7023, 0.9468, 0.77], ["Mg", 0.9893, 0.1973, 0.8236], ["O", 0.9233, 0.385, 0.7534], ["O", 0.2595, 0.9931, 0.9208], ["Zr", 0.7907, 0.8206, 0.8142], ["N", 0.2546, 0.9311, 0.5643], ["Mg", 0.8503, 0.2161, 0.9204], ["O", 0.6629, 0.5525, 0.8805], ["Mg", 0.2246, 0.3391, 0.8433], ["Zr", 0.7476, 0.2074, 0.5997], ["Zr", 0.6849, 0.0705, 0.8128], ["O", 0.0562, 0.6229, 0.9754], ["O", 0.0166, 0.0138, 0.6192], ["O", 0.0397, 0.9655, 0.8919], ["O", 0.8714, 0.2244, 0.5431], ["O", 0.3599, 0.2184, 0.8212], ["Zr", 0.0772, 0.7497, 0.7769], ["O", 0.5117, 0.0696, 0.9061], ["Zr", 0.3948, 0.5702, 0.5435], ["Mg", 0.0158, 0.3735, 0.904], ["O", 0.935, 0.3252, 0.9557], ["Mg", 0.4608, 0.4946, 0.952], ["O", 0.9885, 0.2162, 0.8832], ["O", 0.4197, 0.4647, 0.7554], ["O", 0.2433, 0.7151, 0.7592], ["Mg", 0.8771, 0.9149, 0.6109], ["N", 0.5877, 0.6269, 0.9689], ["O", 0.6057, 0.8509, 0.537], ["O", 0.0182, 0.2734, 0.6935], ["Mg", 0.5767, 0.2053, 0.9293], ["O", 0.8356, 0.1617, 0.8008], ["O", 0.88, 0.818, 0.4796], ["N", 0.2969, 0.9622, 0.836], ["O", 0.3738, 0.5229, 0.6321], ["O", 0.1107, 0.6174, 0.6436], ["Mg", 0.7419, 0.4801, 0.6348], ["O", 0.1325, 0.4608, 0.7153], ["O", 0.4927, 0.9914, 0.5871], ["O", 0.3006, 0.0158, 0.7318], ["Mg", 0.6084, 0.936, 0.8886], ["Zr", 0.4458, 0.1494, 0.5577], ["O", 0.864, 0.7948, 0.5673], ["O", 0.2649, 0.2513, 0.745], ["Zr", 0.8765, 0.9233, 0.9069], ["Zr", 0.1913, 0.8635, 0.8774], ["O", 0.9792, 0.4728, 0.5846], ["Zr", 0.2588, 0.5743, 0.8881], ["N", 0.3064, 0.2132, 0.5196], ["Zr", 0.1937, 0.0306, 0.6165], ["O", 0.8197, 0.6035, 0.9433], ["O", 0.6789, 0.9022, 0.6907], ["Zr", 0.6873, 0.6964, 0.9167], ["Mg", 0.0939, 0.5485, 0.5426], ["O", 0.4377, 0.2972, 0.6726], ["Zr", 0.6831, 0.7143, 0.5668], ["O", 0.7375, 0.3934, 0.5791]]}, "structure_after_r2scan": {"lattice_angstrom": [[11.782, 0.0, 0.0], [0.0, 11.782, 0.0], [0.0, 0.0, 32.346]], "sites_fractional": [["Ga", 0.0236, 0.0083, 0.4587], ["In", 0.2645, 0.2444, 0.459], ["Ga", 0.015, 0.534, 0.4552], ["In", 0.2452, 0.7237, 0.4597], ["Ga", 0.4982, 0.0083, 0.4581], ["In", 0.7123, 0.22, 0.4677], ["Ga", 0.4832, 0.4832, 0.4408], ["In", 0.7384, 0.7302, 0.4591], ["As", 0.1217, 0.3784, 0.4166], ["As", 0.3928, 0.1286, 0.408], ["As", 0.1187, 0.8654, 0.4123], ["As", 0.3784, 0.6272, 0.405], ["As", 0.6164, 0.3552, 0.4085], ["As", 0.8794, 0.1253, 0.4198], ["As", 0.6075, 0.8663, 0.4152], ["As", 0.8787, 0.6225, 0.4083], ["Ga", 0.9978, 0.2503, 0.369], ["In", 0.2492, 0.998, 0.3668], ["Ga", 0.9989, 0.7481, 0.365], ["In", 0.2433, 0.4927, 0.3633], ["Ga", 0.4996, 0.2479, 0.3612], ["In", 0.7497, 0.9975, 0.3691], ["Ga", 0.5012, 0.7534, 0.3633], ["In", 0.7473, 0.4924, 0.3645], ["As", 0.1151, 0.125, 0.3187], ["As", 0.385, 0.375, 0.3187], ["As", 0.1151, 0.625, 0.3187], ["As", 0.385, 0.875, 0.3187], ["As", 0.6151, 0.125, 0.3187], ["As", 0.885, 0.375, 0.3187], ["As", 0.6151, 0.625, 0.3187], ["As", 0.885, 0.875, 0.3187], ["Ga", 0.0, 0.0, 0.2732], ["In", 0.25, 0.25, 0.2732], ["Ga", 0.0, 0.5, 0.2732], ["In", 0.25, 0.75, 0.2732], ["Ga", 0.5, 0.0, 0.2732], ["In", 0.75, 0.25, 0.2732], ["Ga", 0.5, 0.5, 0.2732], ["In", 0.75, 0.75, 0.2732], ["As", 0.1151, 0.375, 0.2276], ["As", 0.385, 0.125, 0.2276], ["As", 0.1151, 0.875, 0.2276], ["As", 0.385, 0.625, 0.2276], ["As", 0.6151, 0.375, 0.2276], ["As", 0.885, 0.125, 0.2276], ["As", 0.6151, 0.875, 0.2276], ["As", 0.885, 0.625, 0.2276], ["Ga", 0.0, 0.25, 0.1821], ["In", 0.25, 0.0, 0.1821], ["Ga", 0.0, 0.75, 0.1821], ["In", 0.25, 0.5, 0.1821], ["Ga", 0.5, 0.25, 0.1821], ["In", 0.75, 0.0, 0.1821], ["Ga", 0.5, 0.75, 0.1821], ["In", 0.75, 0.5, 0.1821], ["As", 0.1151, 0.125, 0.1366], ["As", 0.385, 0.375, 0.1366], ["As", 0.1151, 0.625, 0.1366], ["As", 0.385, 0.875, 0.1366], ["As", 0.6151, 0.125, 0.1366], ["As", 0.885, 0.375, 0.1366], ["As", 0.6151, 0.625, 0.1366], ["As", 0.885, 0.875, 0.1366], ["Ga", 0.9979, 0.0035, 0.0877], ["In", 0.2488, 0.2513, 0.0897], ["Ga", 0.9927, 0.5047, 0.0924], ["In", 0.2432, 0.7622, 0.0902], ["Ga", 0.4964, 0.0005, 0.0902], ["In", 0.7564, 0.2468, 0.0875], ["Ga", 0.4997, 0.4991, 0.091], ["In", 0.7441, 0.7574, 0.0917], ["As", 0.1043, 0.3803, 0.0478], ["As", 0.3795, 0.119, 0.0434], ["As", 0.1198, 0.8879, 0.0376], ["As", 0.3719, 0.6244, 0.047], ["As", 0.6227, 0.3856, 0.0439], ["As", 0.8866, 0.1196, 0.0388], ["As", 0.6142, 0.8813, 0.0418], ["As", 0.8796, 0.6345, 0.0475], ["Ga", 0.0184, 0.2502, 0.9955], ["In", 0.2347, 0.0349, 0.9858], ["Ga", 0.9956, 0.7535, 0.9997], ["In", 0.1915, 0.5442, 0.0049], ["Ga", 0.5085, 0.2448, 0.0051], ["In", 0.7288, 0.0123, 0.988], ["Ga", 0.526, 0.7163, 0.0095], ["In", 0.7392, 0.5365, 0.9962], ["O", 0.646, 0.3996, 0.7489], ["Zr", 0.2918, 0.8338, 0.714], ["O", 0.1799, 0.1192, 0.6663], ["O", 0.1102, 0.8662, 0.7329], ["Mg", 0.9704, 0.5141, 0.7219], ["Mg", 0.2515, 0.0829, 0.7813], ["O", 0.9437, 0.8142, 0.9499], ["O", 0.3114, 0.6817, 0.6741], ["Mg", 0.1128, 0.1146, 0.908], ["Zr", 0.2204, 0.0368, 0.5189], ["O", 0.5934, 0.7745, 0.6167], ["O", 0.3284, 0.747, 0.8646], ["O", 0.0827, 0.3365, 0.8091], ["O", 0.6813, 0.7066, 0.7774], ["Zr", 0.8734, 0.3737, 0.5413], ["O", 0.6036, 0.085, 0.4917], ["O", 0.6278, 0.2436, 0.814], ["Zr", 0.4804, 0.6627, 0.6493], ["N", 0.4464, 0.3096, 0.955], ["O", 0.7982, 0.0248, 0.5808], ["O", 0.5756, 0.7734, 0.8689], ["O", 0.1584, 0.0962, 0.4626], ["Zr", 0.0182, 0.3696, 0.6463], ["Mg", 0.5195, 0.6042, 0.8557], ["Zr", 0.2172, 0.7364, 0.6183], ["O", 0.1441, 0.7011, 0.906], ["Zr", 0.5926, 0.194, 0.6906], ["O", 0.3504, 0.7047, 0.513], ["Zr", 0.0972, 0.2965, 0.7454], ["O", 0.4641, 0.8383, 0.6794], ["O", 0.8364, 0.0602, 0.938], ["Mg", 0.6613, 0.9982, 0.5443], ["O", 0.423, 0.5472, 0.8979], ["Zr", 0.6809, 0.3955, 0.8581], ["Zr", 0.2728, 0.3098, 0.9416], ["O", 0.7033, 0.8704, 0.9341], ["Zr", 0.5675, 0.5519, 0.7636], ["O", 0.5943, 0.5289, 0.6499], ["O", 0.5553, 0.5701, 0.5665], ["O", 0.5484, 0.4509, 0.8226], ["O", 0.4794, 0.0676, 0.6719], ["O", 0.428, 0.3275, 0.578], ["O", 0.0779, 0.6937, 0.5705], ["Zr", 0.5685, 0.9397, 0.644], ["O", 0.259, 0.2057, 0.8899], ["Zr", 0.9892, 0.7961, 0.5213], ["O", 0.9844, 0.4613, 0.5034], ["O", 0.0945, 0.6518, 0.4865], ["O", 0.8488, 0.7513, 0.8752], ["O", 0.6599, 0.3067, 0.6497], ["O", 0.5283, 0.9885, 0.8317], ["O", 0.1811, 0.4059, 0.8988], ["O", 0.6235, 0.1528, 0.9829], ["Zr", 0.3289, 0.15, 0.6947], ["O", 0.9239, 0.8499, 0.7824], ["O", 0.2887, 0.4907, 0.9564], ["Mg", 0.7737, 0.0132, 0.7083], ["O", 0.4428, 0.8524, 0.761], ["O", 0.7028, 0.2813, 0.9025], ["Zr", 0.5012, 0.3945, 0.6307], ["Mg", 0.6286, 0.4801, 0.5187], ["O", 0.3887, 0.9557, 0.4969], ["O", 0.0835, 0.1188, 0.7794], ["O", 0.9349, 0.004, 0.701], ["N", 0.2039, 0.8742, 0.6543], ["O", 0.9243, 0.2318, 0.6248], ["O", 0.7143, 0.6239, 0.5095], ["Zr", 0.249, 0.2916, 0.5747], ["Mg", 0.0031, 0.9884, 0.756], ["O", 0.7397, 0.3692, 0.4999], ["O", 0.6224, 0.179, 0.5666], ["Mg", 0.9991, 0.1181, 0.6637], ["O", 0.9387, 0.7814, 0.6475], ["O", 0.3323, 0.146, 0.6048], ["O", 0.8147, 0.4003, 0.8235], ["O", 0.9818, 0.5195, 0.8765], ["Mg", 0.9725, 0.0825, 0.5612], ["Mg", 0.9703, 0.4699, 0.8146], ["N", 0.0425, 0.9623, 0.5157], ["N", 0.4654, 0.4754, 0.4955], ["O", 0.6928, 0.083, 0.6529], ["Zr", 0.3748, 0.0862, 0.8685], ["O", 0.7195, 0.1615, 0.7331], ["Zr", 0.4334, 0.8355, 0.8241], ["Mg", 0.0369, 0.8835, 0.6778], ["Zr", 0.4759, 0.3082, 0.7849], ["Zr", 0.4193, 0.8464, 0.5479], ["O", 0.4876, 0.1908, 0.7422], ["O", 0.4645, 0.6574, 0.8019], ["O", 0.1, 0.7911, 0.8326], ["O", 0.5442, 0.6529, 0.7135], ["O", 0.9929, 0.5982, 0.7733], ["O", 0.787, 0.6035, 0.6027], ["N", 0.7643, 0.9618, 0.851], ["Mg", 0.3221, 0.5804, 0.7846], ["O", 0.1803, 0.3547, 0.6274], ["N", 0.1527, 0.1924, 0.968], ["O", 0.2574, 0.5073, 0.8323], ["Zr", 0.7793, 0.2996, 0.7693], ["Mg", 0.2351, 0.5113, 0.6673], ["Zr", 0.5906, 0.8118, 0.7341], ["O", 0.2431, 0.457, 0.5483], ["O", 0.9066, 0.4996, 0.6648], ["Zr", 0.9731, 0.6531, 0.9133], ["Zr", 0.9519, 0.6392, 0.6158], ["O", 0.1386, 0.1428, 0.565], ["O", 0.3781, 0.7142, 0.5927], ["O", 0.7001, 0.9337, 0.7691], ["Mg", 0.9912, 0.1907, 0.8246], ["O", 0.921, 0.3784, 0.7533], ["O", 0.2568, 0.9897, 0.9205], ["Zr", 0.7868, 0.8162, 0.8134], ["N", 0.2626, 0.917, 0.5662], ["Mg", 0.851, 0.2173, 0.9207], ["O", 0.6663, 0.5547, 0.8815], ["Mg", 0.2255, 0.3386, 0.8432], ["Zr", 0.7587, 0.1967, 0.6038], ["Zr", 0.6864, 0.0669, 0.809], ["O", 0.0552, 0.6219, 0.9745], ["O", 0.019, 0.9996, 0.6166], ["O", 0.0402, 0.9665, 0.8885], ["O", 0.8801, 0.2104, 0.5425], ["O", 0.3634, 0.2221, 0.8212], ["Zr", 0.0783, 0.7438, 0.777], ["O", 0.5097, 0.07, 0.9048], ["Zr", 0.3924, 0.5531, 0.5433], ["Mg", 0.0181, 0.3736, 0.9045], ["O", 0.9357, 0.3263, 0.9561], ["Mg", 0.4623, 0.4936, 0.9523], ["O", 0.9911, 0.2162, 0.8838], ["O", 0.4195, 0.4609, 0.7573], ["O", 0.2436, 0.7087, 0.7583], ["Mg", 0.8797, 0.901, 0.6094], ["N", 0.59, 0.6272, 0.9687], ["O", 0.6026, 0.8347, 0.5342], ["O", 0.009, 0.2535, 0.6957], ["Mg", 0.575, 0.2047, 0.9289], ["O", 0.8388, 0.159, 0.8019], ["O", 0.8788, 0.8148, 0.4789], ["N", 0.2962, 0.9618, 0.834], ["O", 0.3799, 0.5127, 0.6327], ["O", 0.1159, 0.608, 0.642], ["Mg", 0.7483, 0.4712, 0.6368], ["O", 0.1198, 0.4406, 0.707], ["O", 0.5075, 0.986, 0.5822], ["O", 0.302, 0.0081, 0.7287], ["Mg", 0.6093, 0.9389, 0.8871], ["Zr", 0.4571, 0.1525, 0.5604], ["O", 0.8632, 0.7824, 0.5657], ["O", 0.2582, 0.2387, 0.7419], ["Zr", 0.88, 0.9251, 0.9045], ["Zr", 0.1942, 0.8613, 0.8769], ["O", 0.9882, 0.4581, 0.5861], ["Zr", 0.2609, 0.5726, 0.8891], ["N", 0.3232, 0.1929, 0.5194], ["Zr", 0.1952, 0.019, 0.6151], ["O", 0.8224, 0.6081, 0.9434], ["O", 0.6812, 0.8854, 0.6886], ["Zr", 0.6892, 0.6996, 0.9169], ["Mg", 0.0944, 0.5353, 0.5427], ["O", 0.4396, 0.2893, 0.6722], ["Zr", 0.6861, 0.7004, 0.5655], ["O", 0.7566, 0.373, 0.5862]]}, "definitions": "The barrier for holes is the channel's valence edge less the insulator's, and that for electrons is the insulator's conduction edge less the channel's. By our own rule, the glass's valence edge passes over one filled level for every 20 anions, which in oxides usually puts it 0.2 to 0.7 eV under the highest, and with nitrogen can put it further. Its conduction edge passes over up to as many empty levels that are spread over fewer than ten atoms.", "run_times": ["r²SCAN and HSE06 on the channel's crystal in our DFT code (8 atoms): 279 s on 16 vCPUs (AMD EPYC).", "melt, quench and vibrations of the glass with PET-MAD, 6 runs (109 atoms): 969 to 1,098 s each on 4 vCPUs (Intel Xeon).", "r²SCAN relaxation of the glass in our DFT code, 6 runs (109 atoms): 241 to 505 s each on 16 vCPUs (AMD EPYC, Intel Xeon).", "levels of the glass in our DFT code, once with HSE06 and twice with dielectric-dependent PBE0, 6 runs (109 atoms): 255 to 467 s each on 16 vCPUs (AMD EPYC, Intel Xeon).", "melt and quench of the insulator on the channel with PET-MAD, 10 runs (251 atoms): 549 to 1,297 s each on 16 vCPUs (AMD EPYC, Intel Xeon).", "r²SCAN relaxation of the stack in our DFT code, 10 runs (251 atoms): 328 to 954 s each on 16 vCPUs (AMD EPYC, Intel Xeon)."]}